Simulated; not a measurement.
{"formula": "Rb2PbSnCl6", "space_group": "P2_1/c", "property": "refractive index and optical absorption", "method": {"name": "r²SCAN+rVV10 by independent particles, moved to HSE06's gap, without excitons, local fields, phonons or spin–orbit coupling", "program": "dft", "known_error": "In our tests on 54 crystals with direct gaps over 1.2 eV, it missed the refractive index measured below the gap by 3% on average, while Abbe numbers were about a quarter too high, and absorption near the edge was often only half the measured."}, "notes": ["If p, d or f levels of Pb form a band edge, spin–orbit coupling mixes them, which can shrink the spread between polarisations.", "The onsets share the error of HSE06's gap. In our tests on 56 compounds of Tl, Pb or Bi, HSE06 without spin–orbit coupling missed the measured gap by 0.5 eV on average, and was usually too wide.", "If this is a halide perovskite, its gap with the coupling is far too narrow: in our tests by 0.5 eV with germanium, and in static cubic cells by 1.1 to 2.1 with tin and 1.5 with lead.", "The remaining notes are on the crystal's structure and ground state.", "Without spin–orbit coupling, the gap in r²SCAN+rVV10 of a halide of Tl or Pb is typically about 10% too narrow.", "With spin–orbit coupling a gap in r²SCAN+rVV10 is usually too narrow, so it needn't be nearer the real one than the gap without."], "caution": "Some of these results are doubtful; see the notes after them.", "structure": {"cell": {"a": 7.365, "b": 7.983, "c": 13.099, "beta": 124.07}, "sites": [["Rb", "4e", 0.28, 0.0811, 0.7503], ["Pb", "2a", 0, 0, 0], ["Sn", "2d", 0.5, 0, 0.5], ["Cl", "4e", 0.1502, 0.0271, 0.2529], ["Cl", "4e", 0.2393, 0.6923, 0.0512], ["Cl", "4e", 0.3691, 0.1971, 0.0519]], "relaxed_in": "r²SCAN+rVV10", "starting_structure": "a calculated one from the Alexandria database"}, "values": {"refractive_index_at_long_wavelengths": 1.96, "electronic_permittivity": 3.83, "refractive_index_at_589_nm": 2.07, "refractive_index_at_589_nm_by_polarisation": {"along a": 2.05, "along b": 2.08, "perpendicular to the ab plane": 2.08}, "birefringence_at_long_wavelengths": 0.025, "birefringence_at_589_nm": 0.023, "abbe_number": null, "onset_of_direct_absorption_at_1_per_μm_eV": 2.78, "onset_above_band_gap_eV": 0.13, "onset_of_direct_absorption_at_10_per_μm_eV": 3.43, "direct_absorption_at_589_nm_per_μm": 0, "efficiency_of_an_ideal_solar_cell_0.5_μm_thick_by_direct_absorption_percent": 7.7}, "ground_state": {"method": "r²SCAN+rVV10", "program": "dft", "energy_above_hull_meV_per_atom": 32, "magnetic_order": "none"}, "notes_on_the_results": {"notes": ["Every transition is moved up by 0.42 eV, which makes the least direct gap 2.65 eV, as in HSE06. That is also its band gap.", "The transition across r²SCAN+rVV10's least direct gap, at Γ, is allowed: its Kane energy 2|p|²/m is 1.97 eV, as a mean over polarisations.", "Some polarisation reaches 1 per μm at 2.67 eV, and at 2.95 eV all of them do, a spread of 0.28 eV. The first polarisation lies at 5° from a and the last along b, 90° apart.", "Up to 10 eV, the mean ε₂, smoothed by 0.1 eV, has peaks of 3.7 at 4.2 eV, 2.6 at 5.2 eV and 5.1 at 6.2 eV.", "The mean index rises by 0.1220 from 656 to 486 nm, for an Abbe number of 8.8, which doesn't count, since the crystal absorbs at or near those wavelengths.", "Sunlight (AM1.5G) offers 4.5 mA/cm² above the band gap of 2.65 eV, of which a film 500 nm thick on a mirror, with no reflection at its front, absorbs 3.6. With only the radiative loss of a perfect absorber with that gap, a film's efficiency would be 7.7%.", "Spin–orbit coupling, which is left out, narrows the least direct gap by 0.69 eV, and may move the onsets by as much. The absorption at 589 nm could then be much stronger. A solar cell's efficiency could be far from this one."]}, "run_times": {"this_property": ["HSE06 single point with band energies (20 atoms, 18 k-points, bands at 3 k-points): 33 s on 32 vCPUs (Intel Xeon).", "r²SCAN+rVV10 single point with independent-particle optics (20 atoms, 36 k-points, 199 bands, k·p interpolation between the k-points): 54 s on 16 vCPUs (Intel Xeon).", "r²SCAN+rVV10 single point with independent-particle optics (20 atoms, 36 k-points, 1 k-point for the optics, 39 empty bands): 21 s on 16 vCPUs (AMD EPYC).", "Together these used 38 vCPU-minutes."]}}